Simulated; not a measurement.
{"formula": "CaMg2At6", "space_group": "C2/m", "property": "electric field gradients and quadrupole couplings", "method": {"name": "r²SCAN+rVV10", "program": "dft", "known_error": "In our tests on 74 crystals, 83 quadrupole couplings of various elements lay typically 10% from the measured ones, and within 25% four times in five, though small ones can be far off."}, "notes": ["The gradients are for atoms at rest. Vzz is the tensor's principal value of largest size. A coupling is the size of eQVzz/h, for the isotope's tabulated quadrupole moment Q (Stone, IAEA, INDC(NDS)-0833, 2021). A site's number counts its element's sites in the structure's order.", "Spin–orbit coupling is left out, which can move the gradients at and beside At. In our tests it moved some heavy elements' by next to nothing, and Bi's in Bi₂Se₃ by over half.", "We haven't compared a gradient at At1, At2 and At3 with measurement, so the known error doesn't cover it.", "The remaining notes are on the crystal's structure and ground state.", "Nearly all the compounds of At from which the hull is built are copies of like elements' compounds, so a missing competing phase is likelier than usual.", "Spin–orbit coupling, left out unless a result names it, is strong in At. In our r²SCAN tests it raised four astatides' formation energies by 0.2 eV per At atom, lowered KAtF₄'s by as much, and narrowed the astatides' gaps by up to 0.9 eV.", "The gap in r²SCAN+rVV10 is typically 20 to 30% too narrow, by our tests.", "With spin–orbit coupling a gap in r²SCAN+rVV10 is usually too narrow, so it needn't be nearer the real one than the gap without."], "caution": "Some of these results are doubtful; see the notes after them.", "values": {"sites": {"Ca": {"Vzz_1e21_V_per_m2": -0.42, "asymmetry": 0.16, "isotope": "43Ca", "quadrupole_coupling_size_MHz": 0.413, "highest_NQR_line_MHz": 0.088}, "Mg": {"Vzz_1e21_V_per_m2": -0.073, "asymmetry": 0.93, "Vzz_axis": "at 26° to its shortest bond (to At)", "isotope": "25Mg", "quadrupole_coupling_size_MHz": 0.351, "highest_NQR_line_MHz": 0.094}, "At1": {"Vzz_1e21_V_per_m2": -19.0, "asymmetry": 0.61}, "At2": {"Vzz_1e21_V_per_m2": -7.21, "asymmetry": 0.51}, "At3": {"Vzz_1e21_V_per_m2": 19.5, "asymmetry": 0.69}}}, "structure": {"cell": {"a": 16.213, "b": 4.356, "c": 10.425, "beta": 105.4}, "sites": [["Ca", "2a", 0, 0, 0], ["Mg", "4i", 0.332, 0, 0.6635], ["At", "4i", 0.0333, 0, 0.3166], ["At", "4i", 0.3031, 0, 0.364], ["At", "4i", 0.3523, 0, 0.9625]], "relaxed_in": "r²SCAN+rVV10", "starting_structure": "a guess, made by putting other elements into another crystal's structure, with its cell estimated from like compounds, by learned potentials and a fit to DFT's volumes"}, "ground_state": {"method": "r²SCAN+rVV10", "program": "dft", "energy_above_hull_meV_per_atom": 10, "magnetic_order": "none"}, "notes_on_the_results": {"notes": ["Where the asymmetry is near 1, Vzz's sign and axis say little."]}, "run_times": {"this_property": ["r²SCAN+rVV10 single point with electric field gradients (9 atoms, 120 k-points): 16 s on 16 vCPUs (Intel Xeon)."]}}